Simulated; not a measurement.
{"formula": "BaPt3Ag2", "space_group": "P6/mmm", "property": "relaxed structure and formation energy", "method": {"name": "r²SCAN", "program": "our DFT code", "known_error": "On alloys and other crystals with few anions or none in our tests, it missed measured formation enthalpies by 0.05 eV per atom and volumes by 1.5% on average. Its competing phases and elements may have used any of our builds. Put on one zero, their energies agreed within 0.13 meV per atom in nine of ten, but about one magnetic run in fifty ended in another state."}, "notes": ["A learned potential took the relaxation's first steps, and DFT finished it. No distortion of lower symmetry was looked for, except any that an order of spins or orbitals brings, so the crystal may be unstable against one.", "The values with spin–orbit coupling rest on a further run, with no atom moved. All the others leave it out. In our tests on six compounds, our DFT code and VASP differed by 0.01 eV per atom on average in the coupling's effect on the formation energy.", "The hull is built from a list of measured and predicted phases of these elements, in the same method. Most of those were relaxed by a learned potential and then loosely by DFT, which in a few left the potential's cell as it was.", "In our tests the cohesive energies of 22 transition metals missed by 0.4 eV per atom on average, and a compound carries its elements' errors in proportion.", "The states at the Fermi level are averaged over about 0.1 eV.", "The formation energy is relative to bcc Ba, fcc Pt and fcc Ag.", "Our list of phases has no other structure of this formula, so none was compared."], "structure": {"cell": {"a": 5.575, "c": 4.503}, "sites": [["Ba", "1a", 0, 0, 0], ["Pt", "3g", 0.5, 0, 0.5], ["Ag", "2c", "1/3", "2/3", 0]], "relaxed_in": "r²SCAN", "before_relaxation": {"source": "a calculated one from the Open Quantum Materials Database", "space_group": "P6/mmm", "cell": {"a": 5.622, "c": 4.541}, "sites": [["Ba", "1a", 0, 0, 0], ["Pt", "3g", 0.5, 0, 0.5], ["Ag", "2c", "1/3", "2/3", 0]]}}, "values": {"formation_energy_eV_per_atom": -0.467, "energy_above_hull_meV_per_atom": 10, "cohesive_energy_eV_per_atom": 4.6, "band_gap_eV": 0.0, "states_at_fermi_level_per_eV_per_atom": 0.3, "unenhanced_sommerfeld_coefficient_mJ_per_K2_per_mol_of_atoms": 0.7, "density_g_per_cm3": 12.85, "volume_Å3_per_atom": 20.2, "magnetic_order": "none", "formation_energy_with_spin_orbit_eV_per_atom": -0.436, "band_gap_with_spin_orbit_eV": 0.0, "states_at_fermi_level_with_spin_orbit_per_eV_per_atom": 0.33, "dimensions_of_bonding": 3, "is_polar": false, "nearest_neighbours_Å": {"Pt–Ag": 2.77, "Ba–Ag": 3.22}, "neighbours": {"Ba": "6 Ag at 3.22 Å and 12 Pt at 3.58 Å", "Pt": "4 Ag at 2.77 Å, 4 Pt at 2.79 Å and 4 Ba at 3.58 Å [icosahedron]", "Ag": "6 Pt at 2.77 Å, 3 Ba at 3.22 Å and 3 Ag at 3.22 Å"}, "lowest_mixture_of_other_formulas": [{"formula": "BaPt2", "space_group": "Fd-3m", "share_of_atoms": 0.333, "formation_energy_eV_per_atom": -0.863, "structure_is_from": "the Materials Project"}, {"formula": "BaPt5", "space_group": "P6/mmm", "share_of_atoms": 0.333, "formation_energy_eV_per_atom": -0.566, "structure_is_from": "the Materials Project"}, {"formula": "Ag", "share_of_atoms": 0.333}], "energy_above_that_mixture_meV_per_atom": 10}, "notes_on_the_results": {"notes": ["No lower state came from starting with parallel spins.", "Its electrons could fill whole bands, but these overlap the next by at least 1.17 eV."]}, "run_times": {"relaxation_and_ground_state": ["The learned potential PET-MAD, first guess at the structure, which DFT may not use (6 atoms): 11 s on 4 vCPUs (Intel Xeon).", "Our DFT code, r²SCAN single point, 5 runs (6 atoms): from 6 s (392 k-points, light settings) to 13 s (891 k-points) on 4 vCPUs (AMD EPYC), summing to 48 s.", "Our DFT code, r²SCAN relaxation (6 atoms, 441 k-points, 5 steps): 15 s on 4 vCPUs (AMD EPYC).", "Our DFT code, r²SCAN relaxation (6 atoms, 891 k-points, 4 steps): 8 s on 16 vCPUs (AMD EPYC).", "Our DFT code, r²SCAN single point with band energies (6 atoms, 441 k-points, bands at 166 k-points): 15 s on 4 vCPUs (AMD EPYC).", "Our DFT code, r²SCAN single point with density of states (6 atoms, 189 k-points, 1,512-point k-mesh for the density of states): 17 s on 4 vCPUs (AMD EPYC).", "Our DFT code, r²SCAN+SOC single point with density of states (6 atoms, 189 k-points, 1,512-point k-mesh for the density of states): 16 s on 16 vCPUs (AMD EPYC).", "Together these used 13 vCPU-minutes."]}}